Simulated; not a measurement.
{"formula": "Na2GeIr2S6", "space_group": "C2/m", "property": "Mössbauer parameters", "of": {"nucleus": "193Ir"}, "method": {"name": "r²SCAN", "program": "dft", "known_error": "These runs use's own PAW data, which differ from the ground state's."}, "notes": ["Spin–orbit coupling is left out, which can move the gradients at and beside Ir. In our tests it moved some heavy elements' by next to nothing, and Bi's in Bi₂Se₃ by over half.", "The remaining notes are on the crystal's structure and ground state.", "The gap in r²SCAN is typically 20 to 30% too narrow, by our tests."], "values": {"sites": {"Ir": {"isomer_shift_mm_per_s": -0.75, "quadrupole_splitting_mm_per_s": 1.22, "Vzz_1e21_V_per_m2": 7.78, "asymmetry": 0.29, "Vzz_axis": "at 62° to its shortest bond (to S)"}}}, "structure": {"cell": {"a": 6.151, "b": 10.737, "c": 6.833, "beta": 107.48}, "sites": [["Na", "4g", 0, 0.1651, 0], ["Ge", "2c", 0, 0, 0.5], ["Ir", "4h", 0, 0.3328, 0.5], ["S", "4i", 0.2766, 0, 0.3109], ["S", "8j", 0.2337, 0.1717, 0.6903]], "relaxed_in": "r²SCAN", "starting_structure": "a calculated one from the Alexandria database"}, "ground_state": {"method": "r²SCAN", "program": "dft", "energy_above_hull_meV_per_atom": 0, "magnetic_order": "none"}, "notes_on_the_results": {"notes": ["The parameters are for atoms at rest. Velocities are for the γ ray of 73 keV. The splitting has the sign of eQVzz, for the ground level's tabulated quadrupole moment Q of +751 mb (Stone, IAEA, INDC(NDS)-0833, 2021).", "By Löwdin's projections in the DFT code, Ir's d orbitals hold 7.82 electrons, and dxy + dx²−y² − (dxz + dyz)/2 − dz² is −0.04, with z along the axis of Vzz. These counts move charge from anions to cations, so they compare only between sites with like neighbours, and to about 0.03 electron. A positive imbalance makes Vzz more positive, but uneven p orbitals, which aren't counted, often outweigh it.", "The isomer shift is against Ir metal, from the density at the nucleus by a straight line that is fitted to the measured shifts of 7 sites. So few sites make the known error itself unsure, and five of them are complex ions, which we calculated in salts of our own choice."]}, "run_times": {"this_property": ["r²SCAN single point with electric field gradients (11 atoms, 180 k-points): 55 s on 4 vCPUs (Intel Xeon).", "r²SCAN single point (11 atoms, 180 k-points): 23 s on 4 vCPUs (Intel Xeon).", "Together these used 5.2 vCPU-minutes."]}}